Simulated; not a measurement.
{"material": "amorphous Nb₆₅La₁₈Bi₁₂Si₅ oxide", "nominal_atomic_percent": {"Bi": 3.78, "La": 5.67, "Nb": 20.47, "O": 68.5, "Si": 1.57}, "how_its_cells_were_made": "The learned potential PET-MAD-S 1.6 cooled 6 melts of about 100 atoms (starting temperature 3500 to 4100 K) at 78 to 90 K/ps, with its pressure corrected to DFT's, to 45% of their starting temperature, and then to 300 K in a few ps. VASP, in r²SCAN+rVV10 without spin, then relaxed each glass's atoms and volume at 0 K. Springs kept the hot anions from pairing. So fast a quench leaves more disorder than a real glass has, and the composition may really crystallise or unmix.", "cell": "Number 3 of 6. One cell's values scatter about the glass's.", "atoms_in_the_cell": {"Bi": 3, "La": 6, "Nb": 21, "O": 70, "Si": 2}, "structure": {"method": "A learned potential's quench, last relaxed in r²SCAN+rVV10 by our DFT code.", "cubic_cell_side_angstrom": 11.349, "positions_angstrom": {"Bi": [[2.47, 6.99, 0.97], [9.92, 5.27, 2.14], [7.4, 10.39, 9.36]], "La": [[1.87, 3.08, 7.86], [9.43, 4.59, 9.31], [1.17, 10.44, 7.12], [7.21, 11.22, 5.52], [6.8, 2.32, 1.3], [3.1, 4.48, 4.61]], "Nb": [[8.0, 8.57, 3.26], [9.25, 0.78, 2.89], [4.76, 8.41, 5.99], [10.4, 8.49, 5.29], [11.22, 7.73, 8.78], [2.82, 6.82, 8.86], [9.89, 1.4, 7.33], [0.59, 9.71, 2.79], [0.87, 2.92, 11.32], [11.05, 10.89, 10.6], [3.83, 1.18, 10.38], [8.26, 7.4, 11.18], [4.79, 9.31, 3.0], [6.78, 2.24, 9.01], [0.56, 2.12, 4.29], [3.22, 0.87, 2.09], [6.23, 5.22, 10.68], [5.48, 5.3, 7.49], [4.45, 11.26, 7.27], [8.18, 3.36, 4.49], [11.09, 5.06, 6.08]], "O": [[4.73, 11.18, 2.81], [2.85, 0.82, 7.51], [0.93, 6.84, 9.97], [2.06, 2.41, 5.39], [9.94, 2.4, 3.78], [3.65, 8.85, 4.53], [10.57, 6.13, 7.74], [7.5, 1.67, 3.53], [6.52, 9.03, 2.17], [4.21, 7.04, 7.32], [8.74, 2.35, 8.67], [1.57, 5.11, 6.36], [8.4, 2.14, 5.94], [8.25, 10.59, 3.42], [0.25, 3.76, 9.84], [6.29, 0.96, 7.75], [3.25, 5.26, 2.31], [8.54, 8.79, 5.26], [9.68, 7.89, 9.9], [7.0, 0.95, 10.39], [9.4, 5.63, 0.14], [4.96, 5.7, 9.32], [4.91, 2.58, 9.56], [1.2, 8.02, 2.41], [6.62, 6.44, 0.61], [11.32, 10.05, 0.93], [11.18, 0.77, 8.55], [3.43, 9.66, 6.88], [1.61, 7.87, 7.77], [11.06, 0.25, 3.21], [6.52, 4.41, 4.69], [5.87, 9.63, 7.03], [10.1, 8.85, 3.33], [8.86, 11.22, 7.28], [2.56, 0.33, 0.46], [9.31, 4.66, 5.17], [7.35, 3.65, 10.65], [10.62, 8.9, 7.14], [10.93, 6.74, 5.05], [3.41, 7.64, 10.38], [6.1, 9.0, 4.55], [0.45, 4.05, 4.31], [2.24, 10.63, 2.8], [2.19, 1.9, 9.86], [10.8, 3.46, 7.13], [8.76, 7.75, 1.64], [9.31, 10.7, 10.27], [5.15, 4.23, 0.71], [8.87, 1.12, 1.19], [2.55, 5.04, 8.95], [11.29, 3.83, 1.27], [3.92, 8.27, 1.76], [2.71, 3.32, 0.55], [4.12, 2.81, 2.74], [6.67, 6.41, 6.4], [7.61, 6.17, 9.67], [8.27, 3.99, 2.52], [7.48, 6.76, 3.81], [4.74, 1.32, 0.72], [0.59, 9.6, 4.88], [4.27, 4.19, 6.72], [1.68, 1.88, 2.76], [11.32, 1.3, 11.31], [4.86, 6.51, 4.7], [11.15, 1.04, 5.85], [0.55, 9.67, 9.43], [6.76, 4.07, 8.1], [4.5, 11.11, 9.4], [7.24, 8.89, 10.83], [4.94, 0.47, 5.62]], "Si": [[3.81, 3.92, 1.57], [6.42, 6.04, 4.79]]}}, "density": {"method": "The volume that VASP's r²SCAN+rVV10 gave after the learned potential's quench.", "known_error": "It was 4% from the measured density (root mean square) in 45 oxide glasses and dense films.", "g_per_cm3": 5.21}, "thermal_conductivity": {"method": "Calculated by the harmonic theory of Allen and Feldman, in r²SCAN+rVV10 without spin, by our plane-wave PAW DFT code. That relaxed the cell's atoms again at its volume, to 0.003 eV/Å, and found its force constants by perturbation theory, at 500 eV and Γ. They were interpolated to 4×4×4 wavevectors, with the long-ranged forces of the Born charges. A mode's diffusivity sums its couplings to the others by the heat flux, and we gave that sum's delta function a Gaussian's standard deviation of 1 meV, which is four spacings of the lower half of the modes. The modes have Bose–Einstein statistics, and the structure is frozen at every temperature. Anharmonicity, the long free paths of sound waves, any electrons' heat and a film's interfaces are left out.", "known_error": "It usually reads low, and it failed its check on films. For about 55 bulk oxide glasses at room temperature, it gave a median 0.8 of the measured value, and 0.65 to 1.1 for eight in ten. About a quarter of those were measured as diffusivities, which we multiplied by our own heat capacities. For 19 oxide and nitride films the median was 0.8 too, but that range was 0.5 to 1.6, and it predicted the changes between one laboratory's films no better than assuming none. In–Zn and In–Ga–Zn oxides read 0.45 to 0.75, and no oxide of Hf or Zr could be checked. Other temperatures are nearly unchecked, and the cold values can be much lower still, as Si₃N₄'s was at 100 K.", "at_300_k_w_per_m_k": 0.711, "along_x_y_and_z_at_300_k_w_per_m_k": [0.717, 0.706, 0.71], "by_temperature_w_per_m_k": {"100 K": 0.372, "150 K": 0.503, "200 K": 0.596, "250 K": 0.663, "300 K": 0.711, "400 K": 0.773, "500 K": 0.808, "600 K": 0.83}}, "dielectric_response": {"method": "Perturbation theory in r²SCAN+rVV10 by our DFT code, on a shifted 2×2×2 mesh, with the ions' part from the harmonic modes at Γ. One soft mode can dominate that part in a cell.", "known_error": "These weren't themselves checked against measurements. In 356 oxide cells both constants were a median 2% above those of a method in VASP, whose static constant erred by about 25% against measured oxides. That one was 1.6 to 1.8 times too high for five of nine films with much La or Zr, and only 0.4 to 0.6 of the four highest measured constants, those of Nb₂O₅, SrTa₂O₆, LaLuO₃ and a bismuth borate.", "electronic_dielectric_constant": 4.5, "static_dielectric_constant": 26.0, "mean_born_charges_e": {"Bi": 4.31, "La": 4.42, "Nb": 5.99, "O": -2.46, "Si": 3.62}}, "run_times": ["r²SCAN+rVV10 relaxation, perturbation theory with a field and Allen–Feldman sums in our DFT code (102 atoms): 839 s on 16 vCPUs (AMD EPYC)."]}